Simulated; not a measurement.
{"conductor": "MoP (WC type)", "boundary": "(20-21) twin boundary", "disorientation_deg": 47, "series": ["The resistance of grain boundaries in MoP (WC type): twins by 180° on planes through [1-210]", "The resistance of grain boundaries in MoP (WC type): twins by 180° about the boundary's normal", "The resistance of the (20-21) twin boundary in WC type conductors"], "method": "Landauer transmission at zero bias between two semi-infinite perfect crystals, from plane-wave PAW DFT in our DFT code, in r²SCAN, PBEsol and LAK (the meta-GGA of Lebeda, Aschebrock and Kümmel), all on one structure. The junction's potential comes from a slab of 76 atoms, with about 15 Å or more of each crystal, k-points that span 57 Å or more, Fermi–Dirac occupations at 300 K and no search for lower electronic states. Each crystal's potential comes from a bulk run of its own. The plane waves fade out smoothly around 450 eV in r²SCAN, 300 eV in PBEsol and 570 eV in LAK. The conductance per area, G, is averaged over the electrons' energies at 300 K, with the atoms at rest, and is summed over 659 inequivalent k-points in r²SCAN, which the program refined. With G₁ and G₂ the perfect crystals' ballistic conductances, the specific resistance is 1/G − (1/G₁ + 1/G₂)/2, a formula that takes the arriving electrons' directions to be randomised. 1 fΩ m² is 10⁻¹⁵ Ω m². In r²SCAN, PBEsol and LAK we left out the program's second self-consistent run, at 300 K and on refined k-points.", "structure_found_by": "The clean boundary is flat, ordered and at 0 K. 610 trials on interatomic potentials, ranked by the learned potential PET-MAD, proposed its forms, at the crystal's own composition. r²SCAN relaxed the best in a periodic bicrystal, whose boundaries are about 13 Å apart, and this is the lowest that ended soundly, or the simplest that ties with it. It was then set between two perfect crystals at r²SCAN's lattice, which were held at the offset of that bicrystal's grains, and r²SCAN relaxed the 18 Å between them again, in a slab with about 7 Å or more of each.", "tests": "On 15 ordered grain boundaries in 11 conductors, 25 Å of each crystal in the slab changed the resistance by at most 0.5%. Relaxing a region about 10 Å thicker around each of those boundaries changed its resistance by at most 2%. As a second code, SIESTA with TBtrans repeated 200 of our smaller ordered boundaries in PBEsol, on the same structures and by the same formula. Of those, 95 had a guest, and 183 were drawn at random. It gave no result on 2 more. Our DFT code's whole resistance differed from SIESTA's by a median 1.3%, and by at most 20%.", "lab_check": "We found no usable measurement of the resistance of a boundary or fault in such a compound. On elemental metals' clean boundaries this method missed its lab check, as in earlier studies, since real polycrystals resisted up to several times as much.", "results": {"r²SCAN": {"specific_resistance_fOhm_m2": 1.72, "conductance_per_fOhm_m2": 0.3037, "perfect_crystal's_ballistic_conductance_per_fOhm_m2": 0.635, "percent_of_channels_reflected": 52.2, "program's_estimate_of_the_k_sum's_error_in_the_conductance_percent": 0.7}, "PBEsol": {"specific_resistance_fOhm_m2": 1.63, "conductance_per_fOhm_m2": 0.3163, "perfect_crystal's_ballistic_conductance_per_fOhm_m2": 0.652, "percent_of_channels_reflected": 51.5, "program's_estimate_of_the_k_sum's_error_in_the_conductance_percent": 0.7}, "LAK": {"specific_resistance_fOhm_m2": 1.82, "conductance_per_fOhm_m2": 0.2914, "perfect_crystal's_ballistic_conductance_per_fOhm_m2": 0.62, "percent_of_channels_reflected": 53.0, "program's_estimate_of_the_k_sum's_error_in_the_conductance_percent": 0.7}}, "range_across_methods_as_percent_of_their_mean": 11.0, "resistivity_that_one_such_boundary_across_a_line_every_10_nm_would_add_uOhm_cm": {"r²SCAN": 17.2, "PBEsol": 16.3, "LAK": 18.2}, "copper_calculated_likewise": {"boundary": "Σ5 (210)[001] symmetric tilt boundary", "specific_resistance_fOhm_m2": {"r²SCAN": 0.142, "PBEsol": 0.14, "LAK": 0.146}, "this_boundary's_over_that": {"r²SCAN": 12, "PBEsol": 12, "LAK": 12}}, "the_boundary": {"about": "In r²SCAN, for the clean boundary in the periodic bicrystal. A bond joins unlike atoms within 3.07 Å. An atom is disturbed if its neighbours lie, as a root mean square, over a tenth of the shortest bond from their places in either grain.", "lattice_constants_A": [3.235, 3.235, 3.181], "energy_J_m2": 1.602, "excess_volume_A3_per_A2": 0.04, "repeat's_area_A2": 22.5, "the_boundary's_plane_is": "no mirror or glide plane", "disturbed_atoms_per_nm2": 35.6, "net_bonds_missing_per_nm2": 4.4, "shortest_distances_A": {"bicrystal": {"Mo–Mo": 2.99, "Mo–P": 2.35, "P–P": 2.15}, "bulk": {"Mo–Mo": 3.18, "Mo–P": 2.45, "P–P": 3.18}}}, "its_electrons": {"method": "r²SCAN", "percent_reflected_at_0.15_eV_below_the_Fermi_level_at_it_and_0.15_eV_above": [50, 52, 53], "least_and_most_Bader_charge_e": {"between_the_crystals": {"Mo": [0.65, 0.83], "P": [-0.91, -0.56]}, "in_the_lower_crystal": {"Mo": 0.81, "P": -0.81}}}, "structure": {"repeat_in_the_plane_A": [[3.2352, 0.0, 0.0], [-1.6176, 6.9522, 0.0]], "lower_crystal": {"fills_the_heights_below_A": 3.82, "vectors_A": [[-3.2352, 0.0, 0.0], [-1.6176, -6.9522, 0.0], [0.0, -2.9115, 1.2821]], "atoms_A": [["Mo", 1.618, 3.061, 6.919], ["P", 0.0, 1.981, 8.414]]}, "atoms_between_A": [["Mo", 0.0, 1.934, 4.358], ["P", 1.618, 3.771, 4.566], ["Mo", 1.618, 5.976, 5.645], ["P", 1.618, 0.852, 5.851], ["Mo", 1.618, 3.06, 6.912], ["P", 0.0, 4.894, 7.148], ["Mo", 1.618, 0.159, 8.202], ["P", 0.0, 2.002, 8.412], ["Mo", 0.0, 4.182, 9.488], ["P", 1.618, 5.996, 9.664], ["Mo", 0.0, 1.284, 10.727], ["P", 1.618, 3.078, 11.108], ["Mo", 1.618, 5.264, 11.964], ["P", 1.618, 0.017, 12.126], ["Mo", 0.0, 3.186, 13.384], ["P", 1.618, 1.473, 13.701], ["Mo", 0.0, 6.118, 14.622], ["P", 1.618, 4.318, 14.813], ["Mo", 1.618, 2.116, 15.984], ["P", 0.0, 0.268, 16.149], ["Mo", 1.618, 5.024, 17.194], ["P", 0.0, 3.207, 17.451], ["Mo", 0.0, 0.979, 18.496], ["P", 0.0, 6.095, 18.71], ["Mo", 0.0, 3.889, 19.79], ["P", 1.618, 2.053, 19.999], ["Mo", 0.0, 6.797, 21.071], ["P", 1.618, 4.965, 21.283]], "upper_crystal": {"fills_the_heights_above_A": 21.814, "vectors_A": [[3.2352, 0.0, 0.0], [1.6176, 6.9522, 0.0], [0.0, 2.9115, 1.2821]], "atoms_A": [["Mo", 0.0, 3.891, 19.784], ["P", 1.618, 4.971, 21.279]]}}, "run_times": ["r²SCAN relaxation between two leads, in our DFT code (48 atoms): 9 s on one H100.", "r²SCAN transmission in our DFT code (76 atoms): 50 s on one H100.", "PBEsol transmission in our DFT code (76 atoms): 40 s on one H100.", "LAK transmission in our DFT code (76 atoms): 66 s on one H100."]}